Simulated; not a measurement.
{"formula": "Y2ScIrGa3Ge2", "space_group": "Amm2", "property": "surface energy and work function", "of": {"face": "(0 1 0)", "termination": "Y, with Ge at 0.54 Å beneath it as cut"}, "method": {"name": "r²SCAN on a slab", "program": "dft", "known_error": "In our r²SCAN tests, work functions were 0.2 eV too low on average and up to 0.7 (37 faces of 16 crystals), and five elements' mean surface energies within 21% of measurement; compounds' are untested."}, "notes": ["The surface stress is rough: in our test on one face of a metal, it went from 0.8 to 1.9 N/m with the mesh and the thickness.", "The slab is bare and stoichiometric. A learned potential (PET-OMat) chose its cut and starting positions, from which r²SCAN relaxed it. A reconstruction may have been missed, and no other thickness was tried.", "The values leave out spin–orbit coupling."], "structure": {"cell": {"a": 4.154, "b": 11.795, "c": 6.929}, "sites": [["Y", "4d", 0, 0.2061, 0], ["Sc", "2a", 0, 0, 0.3861], ["Ir", "2a", 0, 0, 0.7776], ["Ga", "2b", 0.5, 0, 0.0209], ["Ga", "4e", 0.5, 0.1168, 0.6716], ["Ge", "4e", 0.5, 0.1599, 0.292]], "relaxed_in": "r²SCAN", "starting_structure": "a calculated one from the Open Quantum Materials Database", "slab": {"atoms": 27, "thickness_A": 17.7, "surface_cell": {"a": 4.15, "b": 6.93, "gamma": 90.0}}}, "values": {"surface_energy_J_per_m2": 1.12, "work_function_eV": 3.15, "tensile_surface_stress_averaged_over_directions_N_per_m": 1.7, "outer_atoms_move_out_from_slab_middle_A": {"Y": -0.1}}, "ground_state": {"method": "r²SCAN", "program": "dft", "energy_above_hull_meV_per_atom": 3, "magnetic_order": "none"}, "notes_on_the_results": {"notes": ["The cut breaks 13.9 Y–Ga (3.18 Å), 13.9 Y–Ge (2.98 Å), 6.9 Ga–Ge (2.76 Å), 6.9 Y–Sc (3.55 Å) and 6.9 Y–Y (3.62 Å) bonds per nm², for the two new faces together."]}, "run_times": {"this_property": ["The learned potential PET-OMat, first guess at the structure, which DFT may not use (9 atoms): 8 s on 4 vCPUs (Intel Xeon).", "The learned potential PET-OMat, screening and relaxations of candidate slabs, 3 runs (at most 112 atoms): from 52 s (1 face) to 3.0 min (12 faces) on 16 vCPUs (AMD EPYC), summing to 4.8 min.", "r²SCAN relaxation in a fixed cell, 4 runs (27 atoms, cell with vacuum): from 54 s (54 k-points, 5 steps) to 1.9 min (36 k-points, 5 steps) on 16 vCPUs (Intel Xeon), summing to 5.3 min.", "r²SCAN single point, 7 runs: from 28 s (27 atoms, 65 k-points, cell with vacuum) to 1.7 min (27 atoms, 104 k-points, cell with vacuum) on 16 vCPUs, summing to 6.0 min.", "Together these used 4.3 vCPU-hours.", "These runs were for 4 cuts of its faces together."]}}